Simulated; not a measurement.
{"formula": "NaBaCrF6", "space_group": "P312", "property": "magnetic ordering temperature, exchange couplings and magnons", "method": {"name": "r²SCAN+U (U = 1 eV on Cr) fit to collinear orders' energies, with a classical Monte Carlo", "program": "The DFT code and UppASD 6.0.2", "known_error": "On oxides and fluorides with a U it was mostly too low, and came within a quarter of the measured ordering temperature for 7 of 9 in our first test but only 1 of 11 in a second, where it gave 0.1 to 2 times the measured one, and it was far too high for a ferromagnetic iodide."}, "notes": ["These values belong to the calculated collinear order, which may well not be the real one, and another order would have others.", "The couplings are from the energies of collinear orders, with the relaxed crystal held. 14 runs were made, in cells of up to 36 atoms. The k-meshes have 16 to 48 points.", "The remaining notes are on the crystal's structure and ground state.", "In our tests on five chlorides and bromides, the gap in r²SCAN with a U was up to 1.5 eV too narrow. We have tested no fluoride, whose gap may be several eV too narrow.", "r²SCAN+U can choose the wrong magnetic order, or give one to a crystal that really has none."], "caution": "The crystal's structure or ground state is in some doubt; see the notes after the results.", "structure": {"cell": {"a": 5.566, "c": 5.411}, "sites": [["Na", "1a", 0, 0, 0], ["Ba", "1d", "1/3", "2/3", 0.5], ["Cr", "1e", "2/3", "1/3", 0], ["F", "6l", 0.3785, 0.0568, 0.7968]], "relaxed_in": "r²SCAN+U (U = 1 eV on Cr)", "starting_structure": "a calculated one from the Alexandria database"}, "values": {"curie_temperature_K": null}, "ground_state": {"method": "r²SCAN+U", "program": "dft", "energy_above_hull_meV_per_atom": 29, "magnetic_order": "ferromagnetic", "kind_of_order_is_decided_in_this_method": false}, "notes_on_the_results": {"notes": ["They are fitted to E = −Σ J e·e over pairs of unit vectors, so a positive J favours parallel spins. There are 4 couplings, out to 7.8 Å, which take in those of longer bonds. The fit misses the energies by 0.00 meV per spin, where those energies span 0.06 meV per spin. The spins are Cr 3.0 μB, by the orders' net moments.", "No coupling reaches 0.01 meV, so its spins are as good as free, and there are no values.", "The remaining notes are on the crystal's structure and ground state.", "The crystal lies 29 meV per atom above another structure of this formula, one from the Materials Project in space group Pna2_1.", "The magnetic order is undecided, since the lowest states are too close to rank with confidence.", "The gap depends on the order: in r²SCAN+U and on the same k-points, another state, with opposed spins and no net moment, has a gap that is 0.07 eV wider."]}, "run_times": {"this_property": ["r²SCAN+U single point, 6 runs (18 atoms, spin-polarised): from 19 s (48 k-points) to 41 s (36 k-points) on 4 vCPUs (Intel Xeon), summing to 2.9 min.", "r²SCAN+U single point, 8 runs (36 atoms, spin-polarised): from 11 s (16 k-points) to 31 s (18 k-points) on 16 vCPUs (Intel Xeon), summing to 3.0 min.", "Together these used 59 vCPU-minutes."]}}